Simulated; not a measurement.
{"formula": "Cd(OH)Cl", "space_group": "P6_3mc", "property": "relaxed structure and formation energy", "method": {"name": "r²SCAN+rVV10", "program": "dft", "known_error": "On layered crystals in our tests, it missed measured formation enthalpies by 0.08 eV per atom and volumes by 1.9% on average. Its competing phases and elements may have used any of our builds. Put on one zero, their energies agreed within 0.13 meV per atom in nine of ten, but about one magnetic run in fifty ended in another state."}, "notes": ["A learned potential took the relaxation's first steps, and DFT finished it. No distortion of lower symmetry was looked for, except any that an order of spins or orbitals brings, so the crystal may be unstable against one.", "The hull is built from a list of measured and predicted phases of these elements, in the same method. Most of those were relaxed by a learned potential and then loosely by DFT, which in a few left the potential's cell as it was.", "The formation energy leaves out zero-point energy, which matters with so much hydrogen.", "The formation energy is relative to hcp Cd, O₂ molecules, H₂ molecules and Cl₂ molecules.", "Our list of phases has no other structure of this formula, so none was compared.", "The gap in r²SCAN+rVV10 is typically 20 to 30% too narrow, by our tests."], "structure": {"cell": {"a": 3.674, "c": 10.079}, "sites": [["Cd", "2b", "1/3", "2/3", 0], ["O", "2a", 0, 0, 0.0773], ["H", "2a", 0, 0, 0.1735], ["Cl", "2b", "1/3", "2/3", 0.3311]], "relaxed_in": "r²SCAN+rVV10", "before_relaxation": {"source": "a measured one from the Crystallography Open Database", "space_group": "P6_3mc", "cell": {"a": 3.665, "c": 10.23}, "sites": [["Cd", "2b", "1/3", "2/3", 0], ["O", "2a", 0, 0, 0.0813], ["H", "2a", 0, 0, 0.1721], ["Cl", "2b", "1/3", "2/3", 0.3354]]}}, "values": {"formation_energy_eV_per_atom": -1.329, "energy_above_hull_meV_per_atom": 0, "cohesive_energy_eV_per_atom": 3.29, "band_gap_eV": 3.09, "gap_is_direct": true, "least_direct_gap_eV": 3.09, "density_g_per_cm3": 4.65, "volume_Å3_per_atom": 14.73, "magnetic_order": "none", "dimensions_of_bonding": 2, "is_polar": true, "nearest_neighbours_Å": {"O–H": 0.97, "Cd–O": 2.26, "H–Cl": 2.65}, "neighbours": {"Cd": "3 O at 2.26 Å and 3 Cl at 2.72 Å [CdO₃Cl₃ octahedron, angles 81 to 109°; 1 more Cl at 3.34 Å]", "O": "1 H at 0.97 Å and 3 Cd at 2.26 Å", "H": "1 O at 0.97 Å, facing 3 Cl at 2.65 Å (O–H···Cl 127°)", "Cl": "3 H at 2.65 Å (bonded to other atoms) and 3 Cd at 2.72 Å"}, "shortest_distances_of_other_pairs_Å": {"Cd–Cd": 3.67}, "lowest_mixture_of_other_formulas": [{"formula": "Cd2(OH)3Cl", "space_group": "Pnma", "share_of_atoms": 0.75, "formation_energy_eV_per_atom": -1.248, "structure_is_from": "the Materials Project"}, {"formula": "CdCl2", "space_group": "R-3m", "share_of_atoms": 0.25, "formation_energy_eV_per_atom": -1.429, "structure_is_from": "the Materials Project"}], "energy_above_that_mixture_meV_per_atom": -36}, "measured": ["Measured at an unlisted temperature: a = 3.665 Å and c = 10.230 Å (Cudennec et al., Journal of Solid State Chemistry 151, 308, 2000; COD 1520991). The relaxed volume is 1.0% smaller. In the measured cell, the relaxed fractional coordinates put every atom within 0.04 Å of its measured place.", "The measured enthalpy of formation is −1.29 eV per atom, at 298 K, taken here to be of the form with space group P6_3mc (quoted by Hisham and Benson, Journal of Physical and Chemical Reference Data, 1987).", "A measured enthalpy of formation is usually for about 298 K, and from the elements in their standard states. It includes zero-point motion and the heat that the compound and its elements take up from 0 K, which a calculated formation energy leaves out.", "Measured: formation enthalpy -498 kJ/mol (powder, 298 K, observed value from the National Bureau of Standards thermochemical tables).", "Measured: volume 14.87 Å³/atom (diffraction)."], "notes_on_the_results": {"notes": ["Through its 3 O and 3 Cl, Cd shares edges with 6 Cd.", "The strongest bonds, judged by their lengths, form layers, and the shortest contact between those is H–Cl at 2.65 Å. Between atoms other than H it is O–Cl at 3.32 Å.", "The relaxed crystal is itself among the listed phases, one from the Materials Project, and the Materials Project or the COD lists a sample in its space group.", "No moments survive from a start with parallel spins.", "The band gap is direct, at Γ."]}, "run_times": {"relaxation_and_ground_state": ["r²SCAN+rVV10 single point (8 atoms, 108 k-points, spin-polarised): 7 s on 4 vCPUs (AMD EPYC).", "r²SCAN+rVV10 relaxation (8 atoms, 108 k-points, 9 steps): 12 s on 4 vCPUs (AMD EPYC).", "r²SCAN+rVV10 relaxation (8 atoms, 400 k-points, 2 steps): 7 s on 16 vCPUs (AMD EPYC).", "r²SCAN+rVV10 single point with band energies, 2 runs (8 atoms, 108 k-points): 6 s (bands at 3 k-points) and 8 s (bands at 63 k-points) on 4 vCPUs (AMD EPYC).", "Together these used 4.1 vCPU-minutes."]}}